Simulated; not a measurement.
{"formula": "WO3", "space_group": "P4/ncc", "property": "a calculation that gave no result", "of": {"calculation": "band gap's change with temperature"}, "method": {"name": "the non-adiabatic theory of Allen, Heine and Cardona, with r²SCAN's electrons and harmonic phonons from displaced atoms in a supercell", "program": "VASP 6.6.1, and our DFT code for the ground state and the response to a field"}, "notes": ["The remaining notes are on the crystal's structure and ground state.", "The gap in r²SCAN is typically 20 to 30% too narrow, by our tests."], "caution": "The crystal's structure or ground state is in some doubt; see the notes after the results.", "structure": {"origin_choice": 2, "cell": {"a": 5.221, "c": 7.947}, "sites": [["W", "4c", 0.25, 0.25, 0.2141], ["O", "4c", 0.25, 0.25, 0.4953], ["O", "8f", 0.0441, 0.9559, 0.25]], "relaxed_in": "r²SCAN", "starting_structure": "a calculated one from the Materials Project"}, "ground_state": {"method": "r²SCAN", "program": "our DFT code", "energy_above_hull_meV_per_atom": 5, "magnetic_order": "none"}, "notes_on_the_results": {"notes": ["In r²SCAN it has an imaginary phonon, of 4i meV, away from Γ, so there are no harmonic vibrations to average over. So soft a mode depends on the functional and the meshes, and needn't mean that the crystal distorts. That phonon's wave vector is (0.5, 0.5, 0), in the reciprocal axes of the cell that is given.", "The remaining notes are on the crystal's structure and ground state.", "The crystal lies 5 meV per atom above another structure of this formula, a measured one (COD 2106293) in space group P-1."]}, "run_times": {"this_calculation": ["Our DFT code, r²SCAN single point (16 atoms, 64 k-points): 9 s on 4 vCPUs (AMD EPYC).", "Our DFT code, r²SCAN DFPT permittivity and Born charges with their ground state (16 atoms, 64 k-points, 216-point k-mesh for the density and further k-points of its own for the field's response): 56 s on 16 vCPUs (AMD EPYC).", "The learned potential PET-OMAD, relaxation, and quasi-harmonic phonons in supercells (16-atom unit cell): 2.3 min on 4 vCPUs (AMD EPYC).", "The learned potential PET-MAD, relaxation, and quasi-harmonic phonons in supercells (16-atom unit cell): 3.1 min on 4 vCPUs (AMD EPYC)."]}}